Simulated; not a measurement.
{"formula": "CaTa2O6", "space_group": "C2/m", "property": "Seebeck coefficient against doping and temperature", "of": {"carriers": "electrons"}, "method": {"name": "Boltzmann equation at a constant relaxation time, on HSE06's bands with spin–orbit coupling, as our own script fitted them to its levels and r²SCAN's", "program": "The DFT code and BoltzTraP2 26.3.1", "known_error": "In our only tests with gaps over 1 eV in r²SCAN, on three oxides and TiCoSb, whose gaps reach 2.2 eV, it fell short of all 14 measured coefficients, typically by a third."}, "notes": ["BoltzTraP2 interpolated the bands from 369 k-points that symmetry leaves distinct, and misses further points near the edges by about 1 meV.", "Each mass is that of one parabolic band with as many electrons and the same conductivity or Seebeck coefficient.", "While one sign of carrier conducts, the coefficient depends on how the relaxation time changes with energy, and not on its length. The second set of values has scattering in proportion to the density of states, which in doped crystals missed measurements by more, nearly always falling short, and sometimes had the wrong sign.", "Doping only moves the Fermi level in the static crystal's bands, which is crude at 10²¹ per cm³. Phonon drag and polarons are left out, and whether the crystal can be so doped or so heated isn't calculated.", "The remaining notes are on the crystal's structure and ground state.", "In a wide-gap oxide of Ti, V, Nb, Ta, Mo or W, the gap in r²SCAN is typically 0 to 15% below the measured edge of absorption, by our tests."], "caution": "Some of these results are doubtful; see the notes after them.", "values": {"net_doping_per_cm3": [1e+18, 1e+19, 1e+20, 1e+21], "seebeck_coefficient_microvolt_per_K": {"300 K": [-569, -372, -187, -87], "600 K": [-692, -494, -302, -150], "900 K": [-760, -562, -366, -185]}, "seebeck_coefficient_with_scattering_by_density_of_states_microvolt_per_K": {"300 K": [-512, -316, -134, -6], "600 K": [-604, -406, -213, -51], "900 K": [-667, -469, -273, -94]}, "seebeck_coefficient_by_axis_microvolt_per_K": {"best conducting": {"300 K": [-572, -375, -190, -96], "600 K": [-702, -504, -313, -159], "900 K": [-770, -572, -376, -192]}, "second": {"300 K": [-564, -367, -180, -64], "600 K": [-667, -469, -276, -120], "900 K": [-731, -533, -337, -156]}, "third": {"300 K": [-563, -365, -175, -18], "600 K": [-642, -444, -249, -82], "900 K": [-714, -515, -320, -151]}}, "conductivity_over_relaxation_time_1e18_per_ohm_m_s": {"300 K": [0.022, 0.22, 2.2, 18], "600 K": [0.019, 0.19, 1.9, 16], "900 K": [0.015, 0.15, 1.5, 14]}, "conductivity_over_relaxation_time_by_axis_1e18_per_ohm_m_s": {"best conducting": {"300 K": [0.047, 0.47, 4.6, 43], "600 K": [0.043, 0.43, 4.2, 39], "900 K": [0.036, 0.36, 3.6, 33]}, "second": {"300 K": [0.015, 0.15, 1.4, 9.9], "600 K": [0.011, 0.11, 1.1, 8.1], "900 K": [0.008, 0.08, 0.78, 6.2]}, "third": {"300 K": [0.0047, 0.047, 0.45, 2.2], "600 K": [0.0033, 0.033, 0.31, 1.8], "900 K": [0.0021, 0.021, 0.2, 1.4]}}, "fermi_level_above_the_conduction_band_bottom_eV": {"300 K": [-0.11, -0.05, 0.03, 0.17], "600 K": [-0.28, -0.16, -0.03, 0.13], "900 K": [-0.48, -0.31, -0.12, 0.08]}, "conductivity_mass_in_electron_masses": {"300 K": [1.3, 1.3, 1.3, 1.5], "600 K": [1.5, 1.5, 1.5, 1.7], "900 K": [1.8, 1.8, 1.9, 2.1]}, "seebeck_mass_in_electron_masses": {"300 K": [1.8, 1.8, 1.8, 3.1], "600 K": [2.3, 2.3, 2.4, 3.0], "900 K": [2.6, 2.6, 2.7, 2.8]}, "highest_power_factor_over_relaxation_time_1e10_W_per_m_K2_s": {"300 K": 14, "600 K": 37, "900 K": 46}, "doping_at_that_power_factor_per_cm3": {"300 K": 1e+21, "600 K": 1e+21, "900 K": 1e+21}, "seebeck_coefficient_at_that_power_factor_microvolt_per_K": {"300 K": -87, "600 K": -150, "900 K": -185}, "with_a_coefficient_of_at_least_100_microvolt_per_K": {"highest_power_factor_over_relaxation_time_1e10_W_per_m_K2_s": {"300 K": 9.3}, "doping_at_that_power_factor_per_cm3": {"300 K": 5e+20}, "seebeck_coefficient_at_that_power_factor_microvolt_per_K": {"300 K": -101}}, "gap_of_these_bands_eV": 5.86}, "structure": {"cell": {"a": 9.976, "b": 3.817, "c": 7.241, "beta": 116.1}, "sites": [["Ca", "2a", 0, 0, 0], ["Ta", "4i", 0.1785, 0, 0.626], ["O", "4i", 0.0158, 0, 0.6862], ["O", "4i", 0.2995, 0, 0.4336], ["O", "4i", 0.3369, 0, 0.8786]], "relaxed_in": "r²SCAN", "starting_structure": "a calculated one from the Alexandria database"}, "ground_state": {"method": "r²SCAN", "program": "dft", "energy_above_hull_meV_per_atom": 46, "magnetic_order": "none"}, "notes_on_the_results": {"notes": ["The bands are r²SCAN's, corrected by a fit to HSE06's own levels at 56 k-points. Near the edges the fit misses a point that is left out of it by about 3 meV, on average.", "The bands have a gap of 5.86 eV, against a gap of 4.74 eV in r²SCAN with spin–orbit coupling.", "Within 0.3 eV of their bottom, the conduction bands have minima at the zone-boundary point k = (1, 0, 0) (one valley) and at a point near k = (1, 0.31, 0) (2 valleys, 0.20 eV higher). Here k is in the reciprocal axes of the conventional cell. Valleys with a barrier of under 15 meV between them count as one.", "The values without an axis are for grains of all orientations side by side. In so low a symmetry the axes are the conductivity's principal ones, which are found anew at each doping and temperature. It can conduct under 5% as well along the third as it does at best, so the coefficient there is of little use.", "The highest power factor is sought among the dopings of 10¹⁷ to 10²¹ per cm³ that give the coefficient the carriers' own sign, and leave the Fermi level within 0.5 eV of the gap. At 300, 600 and 900 K it is still rising at one of those limits. At 300 K its coefficient is under 100 μV/K in size, so the carriers' own conduction of heat would leave a poor thermoelectric.", "The remaining notes are on the crystal's structure and ground state.", "The crystal lies 46 meV per atom above another structure of this formula, a measured one (COD 9012587) in space group Pnma."]}, "run_times": {"this_property": ["r²SCAN+SOC single point with band energies, 6 runs (9 atoms, 72 k-points): from 7 s (bands at 30 k-points) to 22 s (bands at 140 k-points) on 16 vCPUs (AMD EPYC), summing to 78 s.", "Gaussian-process model of a hybrid's correction to the bands, 3 runs: 2 s each on 4 vCPUs (AMD EPYC), summing to 6 s.", "HSE06+SOC single point with band energies, 2 runs (9 atoms, 50 k-points, light settings): 44 s (bands at 17 k-points) and 45 s (bands at 21 k-points) on 16 vCPUs (AMD EPYC).", "BoltzTraP2, band interpolation and Boltzmann transport (9 atoms, 10 bands, 369 irreducible k-points): 11 s on 4 vCPUs (AMD EPYC).", "BoltzTraP2, band interpolation and search for valleys (9 atoms, 10 bands, 369 irreducible k-points): 6 s on 4 vCPUs (AMD EPYC).", "Together these used 46 vCPU-minutes."]}}